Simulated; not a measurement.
{"formula": "LiTlNpS3", "space_group": "Cmcm", "property": "band gap", "method": {"name": "HSE06, without phonons or spin–orbit coupling", "program": "dft", "known_error": "We have no test on such magnets, and in our tests on four magnetic dioxides of actinides HSE06 missed the measured gap by 0.3 eV on average."}, "notes": ["Whether the gap is direct is judged in the zone of the magnetic cell, which is twice as large as the crystal's primitive cell and folds its bands.", "Spin–orbit coupling, which is left out, may narrow this gap.", "In our tests on 202 insulators with thallium, it took 0.15 eV off the gap in the median, and up to 1.0.", "HSE06 with spin–orbit coupling isn't set up here for magnets.", "The remaining notes are on the crystal's structure and ground state.", "A partly filled 5f shell has several states in r²SCAN, and a calculation can end in one that is up to 0.1 eV per atom above the lowest, with another gap and another ranking of the magnetic orders.", "The ground state's moments on neptunium are the spins alone, without the orbital moments that spin–orbit coupling brings. The real moments on neptunium, and their order, may be quite different, or they may vanish.", "r²SCAN puts the filled 5f levels of neptunium too high and the empty ones too low, so the real gap may be much wider than r²SCAN's.", "The ground state's two gaps alone don't show whether spin–orbit coupling has inverted the bands.", "r²SCAN can choose the wrong magnetic order, or give one to a crystal that really has none."], "values": {"band_gap_eV": 2.0, "gap_type": "indirect", "least_direct_gap_eV": 2.08, "band_gap_with_spin_orbit_eV": null}, "structure": {"cell": {"a": 4.066, "b": 13.669, "c": 10.596}, "sites": [["Li", "4c", 0, 0.451, 0.25], ["Tl", "4c", 0, 0.7278, 0.25], ["Np", "4a", 0, 0, 0], ["S", "4c", 0, 0.05, 0.25], ["S", "8f", 0, 0.3754, 0.047]], "relaxed_in": "r²SCAN", "starting_structure": "a calculated one from the Open Quantum Materials Database"}, "ground_state": {"method": "r²SCAN", "program": "dft", "energy_above_hull_meV_per_atom": 3, "band_gap_eV": 0.75, "band_gap_with_spin_orbit_eV": 0.69, "magnetic_order": "antiferromagnetic"}, "run_times": {"this_property": ["HSE06 single point with band energies, with its SCF unconverged, 2 runs (24 atoms, 12 k-points, bands at 4 k-points, spin-polarised): 3.2 to 3.8 min each on 32 vCPUs (Intel Xeon).", "PBEsol+U single point, 2 runs (24 atoms, 6 k-points, spin-polarised): 31 s to 4.3 min each on 4 vCPUs (Intel Xeon).", "PBEsol+U search for the lowest filling of the orbitals (24 atoms, 6 k-points, spin-polarised, light settings): 14 min on 4 vCPUs (Intel Xeon).", "HSE06 single point with band energies (24 atoms, 12 k-points, bands at 4 k-points, spin-polarised): 8.7 min on 32 vCPUs (Intel Xeon).", "Together these used 9.6 vCPU-hours."]}}